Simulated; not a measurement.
{"formula": "SnGeO4", "space_group": "Cmmm", "property": "lattice thermal conductivity", "of": {"temperature_K": 600}, "method": {"name": "the phonons' Boltzmann equation with three-phonon, four-phonon and isotope scattering, and wave-like tunnelling between branches, on forces from r²SCAN", "program": "The DFT code, phono3py 4.13 and FourPhonon 1.3, with our own scripts for the force constants", "known_error": "In our test of r²SCAN near 300 K on 44 crystals that are bonded in three dimensions, it lay typically 13% above single crystals' measured values and 50% above polycrystals', and one in ten was off by a factor of 2."}, "notes": ["Sn and Ge are ordered here on sites with like surroundings, over which a real sample may mix them at random. The conductivity is the ordered model's. Scattering by disorder is left out, so the disordered alloy's may be several times lower, above all where it mixes unlike masses.", "The conductivity is a mean over directions, for the perfect lattice as it is at 0 K, whether or not that survives to this temperature.", "The force constants were fitted to the forces in 156 randomly displaced supercells, with Born charges found by perturbation theory with r²SCAN.", "The strongest bonds set the cubic forces' share, which says little of a loosely held atom.", "The carriers' medians are weighted by the heat that each mode carries, and that of the free path needn't be the product of the other two. These medians follow whichever modes still carry the heat, so more scattering can raise them.", "Branches are counted from the lowest at each wavevector.", "The phonons' mesh has 2,142 wavevectors, and a listed mode's share of the heat is that of all its equivalent wavevectors together. The modes nearest Γ also stand for the longer waves that the mesh misses, so their shares, and those of the lowest frequencies, depend on the mesh.", "Tunnelling between branches is in the conductivity, and is left out of the shares of the heat and of the medians. Tunnelling isn't calculated again for any figure in grains, with one isotope or without four-phonon scattering.", "The grains' walls are taken to scatter every phonon.", "Wavevectors q are in the reciprocal axes of the conventional cell.", "The values leave out spin–orbit coupling.", "The remaining notes are on the crystal's structure and ground state.", "The gap of an oxide of Zn, Cd, In or tetravalent Sn in r²SCAN is often half the real one."], "values": {"conductivity_W_per_m_K": 15, "conductivity_by_axis_W_per_m_K": {"a": 16, "b": 11, "c": 17}, "isotopically_pure_conductivity_W_per_m_K": 15, "conductivity_in_100_nm_grains_W_per_m_K": 10, "lattice_thermal_diffusivity_mm2_per_s": 4.2, "isochoric_heat_capacity_MJ_per_m3_K": 3.53, "heat_carriers": {"median_free_path_nm": 25, "median_speed_km_per_s": 4.2, "median_lifetime_ps": 5.4, "percent_of_heat_capacity_that_carries_half_the_heat": 1.6}, "frequency_below_which_heat_is_carried_cm-1": {"50%": 112, "90%": 278}, "percent_of_heat_by_frequency_cm-1": {"0 to 50": 15, "50 to 100": 29, "100 to 150": 22, "150 to 200": 13, "200 to 250": 7, "250 to 300": 4, "300 to 350": 3, "350 to 400": 2, "over 400": 4}, "percent_of_heat_by_branch": {"1": 26, "2": 26, "3": 24, "4": 7, "5": 4, "6": 2, "7 to 18": 11}, "modes_that_carry_the_most_heat": [{"branch": 2, "at": "q = (1/9, 0, 0)", "equivalent_wavevectors": 2, "frequency_cm-1": 29, "speed_km_per_s": 4.9, "lifetime_ps": 140, "percent_of_heat": 2.2}, {"branch": 2, "at": "q = (0, 0, 1/17)", "equivalent_wavevectors": 2, "frequency_cm-1": 31, "speed_km_per_s": 4.7, "lifetime_ps": 120, "percent_of_heat": 2.1}, {"branch": 1, "at": "q = (0, 1/7, 1/17)", "equivalent_wavevectors": 4, "frequency_cm-1": 37, "speed_km_per_s": 4.2, "lifetime_ps": 67, "percent_of_heat": 1.6}, {"branch": 3, "at": "q = (0, 0, 1/17)", "equivalent_wavevectors": 2, "frequency_cm-1": 55, "speed_km_per_s": 8.4, "lifetime_ps": 30, "percent_of_heat": 1.6}, {"branch": 3, "at": "q = (1/9, 1/7, 1/17)", "equivalent_wavevectors": 8, "frequency_cm-1": 83, "speed_km_per_s": 7.5, "lifetime_ps": 11, "percent_of_heat": 1.5}, {"branch": 2, "at": "q = (1/9, 1/7, 0)", "equivalent_wavevectors": 4, "frequency_cm-1": 52, "speed_km_per_s": 7.1, "lifetime_ps": 22, "percent_of_heat": 1.5}, {"branch": 3, "at": "q = (1/9, 0, 1/17)", "equivalent_wavevectors": 4, "frequency_cm-1": 75, "speed_km_per_s": 8.5, "lifetime_ps": 15, "percent_of_heat": 1.4}, {"branch": 3, "at": "q = (1/9, 0, 0)", "equivalent_wavevectors": 2, "frequency_cm-1": 49, "speed_km_per_s": 8.4, "lifetime_ps": 28, "percent_of_heat": 1.3}], "heat_capacity_weighted_anharmonic_linewidth_percent_of_frequency": 2.5, "cubic_forces_at_classical_thermal_displacements_percent_of_harmonic": 17, "four_phonon_percent_of_heat_carrying_phonons_scattering": 8, "tunnelling_percent_of_conductivity": 3}, "structure": {"cell": {"a": 6.428, "b": 6.545, "c": 3.043}, "sites": [["Sn", "2a", 0, 0, 0], ["Ge", "2c", 0.5, 0, 0.5], ["O", "4h", 0.2084, 0, 0.5], ["O", "4i", 0, 0.3166, 0]], "relaxed_in": "r²SCAN", "starting_structure": "a calculated one from the Open Quantum Materials Database"}, "ground_state": {"method": "r²SCAN", "program": "dft", "energy_above_hull_meV_per_atom": 51, "magnetic_order": "none"}, "notes_on_the_results": {"notes": ["The conductivity would be 8% higher without four-phonon scattering, and 1% higher in the relaxation-time approximation.", "Our own correction for the longest sound waves, which phono3py's mesh samples poorly, gives 9% of the conductivity.", "A separate calculation of its harmonic spectrum, by frozen waves, found no imaginary mode at its own wavevectors."]}, "run_times": {"this_property": ["Drawing of randomly displaced supercells: 1 s on 4 vCPUs (Intel Xeon).", "r²SCAN single point, 158 runs: from 8 s (18 atoms, 3×3×3 k-mesh) to 29 s (30 atoms, 24 k-points) on 4 vCPUs, summing to 40 min.", "r²SCAN single point, 2 runs (30 atoms, 48 k-points): 10 s each on 16 vCPUs (AMD EPYC).", "r²SCAN DFPT permittivity and Born charges with their ground state (6 atoms, 216 k-points, 216-point k-mesh for the density and further k-points of its own for the field's response): 43 s on 4 vCPUs (Intel Xeon 6975P-C).", "phono3py and FourPhonon, phonon Boltzmann transport with three-phonon scattering and randomly sampled four-phonon processes, after a fit of force constants to given forces (6 atoms, 2,142 three-phonon q-points): 5.4 min on 16 vCPUs (AMD EPYC).", "Together these used 4.2 vCPU-hours."]}}